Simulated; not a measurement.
{"formula": "SrLaPt2", "space_group": "P4/mmm", "property": "optical response and colour of a metal", "method": {"name": "r²SCAN", "program": "dft", "known_error": "In our tests on 21 metals, its reflectance near 633 nm missed the measured one by 4 percentage points in the median, but by 19 to 28 in copper, TiN and AuAl₂, and in an earlier test by 38 in VN."}, "notes": ["The spectrum is that of independent particles, without local fields or spin–orbit coupling. The free electrons' damping isn't calculated, but taken as 0.1 eV. The transitions between bands are smeared by 0.1 eV, and their lifetimes, which would smooth peaks and dips, are left out.", "A reflectance is a flat surface's at normal incidence, and the colour is that of its mirror reflection in daylight. They and ε are means over polarisations. The film is free-standing and has that mean ε, and the sunlight is AM1.5G. The sphere is far smaller than the wavelength, and a value for a range is a mean over photon energy.", "r²SCAN misplaces the f levels of La, so the transitions from or to them are unreliable.", "The lowest plasmon is taken as the first energy at which ε₁ rises through zero with an ε₂ under 2, or under 5 if that zero is sharp. The strongest peak of energy loss can lie far higher. Over 8 eV ε₁ often grazes zero, so the plasmon can be many eV wide, and another zero could have counted. Its energy hasn't been tested against measurement."], "values": {"unscreened_plasma_energy_of_free_electrons_eV": 4.84, "least_unscreened_plasma_energy_over_polarisations_eV": 4.73, "polarisation_of_plasmon_and_onset": "none, as they are those of the mean ε", "lowest_plasmon_eV": 10.66, "interband_onset_eV": null, "reflectance_percent": {"450 nm": 48, "550 nm": 49, "633 nm": 49, "650 nm": 48}, "permittivity_at_633_nm": {"ε1": 4.1, "ε2": 18}, "interband_ε2": {"0.5 eV": 19, "0.75 eV": 14, "1 eV": 9.5, "1.25 eV": 10, "1.5 eV": 13, "2 eV": 18, "3 eV": 11, "5 eV": 7.5}, "colour_CIELAB": {"L*": 75, "a*": 0, "b*": 2, "C*": 2}, "sunlight_absorbed_by_an_opaque_piece_percent": 48, "daylight_through_a_10_nm_film_percent": 27, "width_of_hyperbolic_range_eV": 0.0, "absorption_of_a_small_sphere_in_water_um2_per_um3": {"400 to 700 nm": 17, "700 to 1350 nm": 8.6}, "mean_interband_ε2_from_800_to_2500_nm": 12}, "structure": {"cell": {"a": 3.67, "c": 7.334}, "sites": [["Sr", "1a", 0, 0, 0], ["La", "1b", 0, 0, 0.5], ["Pt", "2h", 0.5, 0.5, 0.2776]], "relaxed_in": "r²SCAN", "starting_structure": "a guess, made by putting other elements into a known structure and scaling its cell"}, "ground_state": {"method": "r²SCAN", "program": "dft", "energy_above_hull_meV_per_atom": 62, "magnetic_order": "none"}, "notes_on_the_results": {"notes": ["The free electrons' plasma energy is 4.84 eV (4.9 across c and 4.7 along c). The mean ε₁ first rises through zero at 1.20 eV, but with an ε₂ of 11 that is too damped to count as a plasmon. The lowest zero that is sharp, or has little loss, is the plasmon at 10.66 eV.", "Up to 8 eV, the mean ε₂ of the transitions between bands has local peaks of 18 at 2.0 eV and 9.8 at 5.3 eV. It is already over 1 at 0.3 eV, the lowest energy that is looked at, so no onset is given. A clear window, in which it stays under 1 just above the plasmon, is looked for only where the plasmon lies under 5 eV.", "At 633 nm, depending on the polarisation, it reflects 50% across c and 46% along c, a contrast of 4 points.", "Between 0.5 and 5 eV, a small sphere of it in water absorbs with its most prominent peak at 4.64 eV, where its cross-section for each volume is 53 μm² per μm³ and ε is 0.53 + 7.0i for the polarisation that absorbs most. The sphere's plasmon needs ε₁ near −3.5 and a small ε₂.", "From 3.59 eV to 3.81 eV, ε₁ is negative for one polarisation and positive for another, and that is the widest of several such stretches. But to count as hyperbolic it has to be larger in size than ε₂ in both, and no such range is 0.05 eV wide. Within that stretch it comes nearest at 3.74 eV, where ε is −0.57 + 7.3i across c and 0.55 + 7.7i along c.", "The remaining notes are on the crystal's structure and ground state.", "The crystal lies 62 meV per atom above another structure of this formula, one built by analogy with a form of SrLaGa₂, in space group P2_1/m."]}, "run_times": {"this_property": ["r²SCAN single point with independent-particle optics (4 atoms, 576 k-points, 86 bands, k·p interpolation between the k-points): 41 s on 4 vCPUs (AMD EPYC)."]}}